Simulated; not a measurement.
{"formula": "CuNb13O33", "space_group": "C2/m", "property": "Seebeck coefficient against doping and temperature", "of": {"carriers": "holes"}, "method": {"name": "Boltzmann equation at a constant relaxation time, on HSE06's bands with spin–orbit coupling, as our own script fitted them to its levels and r²SCAN's", "program": "The DFT code and BoltzTraP2 26.3.1", "known_error": "In our only tests with gaps over 1 eV in r²SCAN, on three oxides and TiCoSb, whose gaps reach 2.2 eV, it fell short of all 14 measured coefficients, typically by a third. Our checks add no k-points between the lines that a note describes, so a value can occasionally be off by several times what they show, above all where many bands cross near an edge, as in a supercell."}, "notes": ["Each mass is that of one parabolic band with as many holes and the same conductivity or Seebeck coefficient.", "While one sign of carrier conducts, the coefficient depends on how the relaxation time changes with energy, and not on its length. The second set of values has scattering in proportion to the density of states, which in doped crystals missed measurements by more, nearly always falling short, and sometimes had the wrong sign.", "The highest power factor is sought among the dopings of 10¹⁷ to 10²¹ per cm³ that give the coefficient the carriers' own sign, and leave the Fermi level within 0.5 eV of the gap.", "Doping only moves the Fermi level in the static crystal's bands, which is crude at 10²¹ per cm³. Phonon drag and polarons are left out, and whether the crystal can be so doped or so heated isn't calculated.", "The remaining notes are on the crystal's structure and ground state.", "r²SCAN binds monovalent Cu in oxides too weakly against divalent Cu and the metal, by about 0.1 eV for each Cu atom in our test against measurement. So it makes Cu₂O unstable against CuO and Cu, though the real one is stable.", "r²SCAN puts Cu's and Ag's filled d levels too high, so such a compound's gap is typically 0.8 to 1.5 eV too narrow, and can close."], "caution": "Some of these results are doubtful; see the notes after them.", "values": {"net_doping_per_cm3": [1e+18, 1e+19, 1e+20, 1e+21], "seebeck_coefficient_microvolt_per_K": {"300 K": [625, 426, 224, 16], "600 K": [654, 455, 254, 33], "900 K": [668, 469, 268, 45]}, "seebeck_coefficient_with_scattering_by_density_of_states_microvolt_per_K": {"300 K": [660, 461, 258, 29], "600 K": [683, 484, 282, 46], "900 K": [690, 491, 290, 53]}, "seebeck_coefficient_by_axis_microvolt_per_K": {"best conducting": {"300 K": [625, 427, 224, 16], "600 K": [654, 455, 254, 33], "900 K": [668, 469, 268, 45]}, "second": {"300 K": [null, null, null, null], "600 K": [null, null, null, null], "900 K": [null, null, null, null]}, "third": {"300 K": [null, null, null, null], "600 K": [null, null, null, null], "900 K": [null, null, null, null]}}, "conductivity_over_relaxation_time_1e18_per_ohm_m_s": {"300 K": [0.0055, 0.055, 0.54, 4.2], "600 K": [0.005, 0.05, 0.49, 3.9], "900 K": [0.0046, 0.046, 0.45, 3.5]}, "conductivity_over_relaxation_time_by_axis_1e18_per_ohm_m_s": {"best conducting": {"300 K": [0.016, 0.16, 1.6, 12], "600 K": [0.015, 0.15, 1.5, 12], "900 K": [0.014, 0.14, 1.3, 10]}, "second": {"300 K": [null, null, null, null], "600 K": [null, null, null, null], "900 K": [null, null, null, null]}, "third": {"300 K": [null, null, null, null], "600 K": [null, null, null, null], "900 K": [null, null, null, null]}}, "undoped_seebeck_coefficient_microvolt_per_K": {"900 K": -765}, "undoped_seebeck_coefficient_with_scattering_by_density_of_states_microvolt_per_K": {"900 K": -915}, "undoped_seebeck_coefficient_by_axis_microvolt_per_K": {"best conducting": {"900 K": -681}, "second": {"900 K": -1141}, "third": {"900 K": null}}, "undoped_conductivity_over_relaxation_time_1e18_per_ohm_m_s": {"900 K": 3.1e-05}, "undoped_conductivity_over_relaxation_time_by_axis_1e18_per_ohm_m_s": {"best conducting": {"900 K": 7.7e-05}, "second": {"900 K": 1.6e-05}, "third": {"900 K": null}}, "undoped_carriers_of_each_sign_per_cm3": {"900 K": 1200000000000000.0}, "fermi_level_below_the_valence_band_top_eV": {"300 K": [-0.15, -0.09, -0.02, 0.16], "600 K": [-0.32, -0.2, -0.07, 0.16], "900 K": [-0.49, -0.32, -0.13, 0.16]}, "conductivity_mass_in_electron_masses": {"300 K": [5.1, 5.1, 5.2, 6.7], "600 K": [5.6, 5.6, 5.7, 7.2], "900 K": [6.2, 6.2, 6.3, 8.0]}, "seebeck_mass_in_electron_masses": {"300 K": [2.8, 2.7, 2.5, 0.54], "600 K": [1.7, 1.7, 1.6, 0.56], "900 K": [1.3, 1.3, 1.2, 0.51]}, "highest_power_factor_over_relaxation_time_1e10_W_per_m_K2_s": {"300 K": 2.8, "600 K": 3.5, "900 K": 3.8}, "doping_at_that_power_factor_per_cm3": {"300 K": 1e+20, "600 K": 2e+20, "900 K": 2e+20}, "seebeck_coefficient_at_that_power_factor_microvolt_per_K": {"300 K": 189, "600 K": 191, "900 K": 192}, "gap_of_these_bands_eV": 1.95}, "structure": {"cell": {"a": 22.619, "b": 3.811, "c": 15.502, "beta": 91.55}, "sites": [["Cu", "2a", 0, 0, 0], ["Nb", "2c", 0, 0, 0.5], ["Nb", "4i", 0.0694, 0, 0.7285], ["Nb", "4i", 0.088, 0, 0.1805], ["Nb", "4i", 0.1389, 0, 0.9665], ["Nb", "4i", 0.156, 0, 0.4082], ["Nb", "4i", 0.2242, 0, 0.6384], ["Nb", "4i", 0.2927, 0, 0.8726], ["O", "2d", 0, 0.5, 0.5], ["O", "4i", 0.0125, 0, 0.2116], ["O", "4i", 0.0345, 0, 0.6198], ["O", "4i", 0.0731, 0, 0.0486], ["O", "4i", 0.0825, 0, 0.4531], ["O", "4i", 0.102, 0, 0.8649], ["O", "4i", 0.129, 0, 0.2896], ["O", "4i", 0.1526, 0, 0.6931], ["O", "4i", 0.1821, 0, 0.113], ["O", "4i", 0.1959, 0, 0.5267], ["O", "4i", 0.2235, 0, 0.9307], ["O", "4i", 0.2512, 0, 0.3624], ["O", "4i", 0.2664, 0, 0.7637], ["O", "4i", 0.3201, 0, 0.5989], ["O", "4i", 0.3456, 0, 0.0028], ["O", "4i", 0.3884, 0, 0.8336], ["O", "4i", 0.4294, 0, 0.2536]], "relaxed_in": "r²SCAN", "starting_structure": "a measured one from the Crystallography Open Database"}, "ground_state": {"method": "r²SCAN", "program": "dft", "energy_above_hull_meV_per_atom": 3, "magnetic_order": "none"}, "notes_on_the_results": {"notes": ["The holes are so heavy that they may hop rather than move in bands, which the calculation assumes.", "The bands are r²SCAN's, corrected by a fit to HSE06's own levels at 36 k-points. Near the edges the fit misses a point that is left out of it by about 2 meV, on average.", "The bands have a gap of 1.95 eV, against a gap of 1.01 eV in r²SCAN with spin–orbit coupling.", "The sums count the calculated bands' states within 1.2 eV of the band edges, with BoltzTraP2's limit on the Fermi function's argument (fd._FD_XMAX) set to 60. For the second set, our script finds the mean squared velocity at each energy in bins of 0.005 meV, on up to eight randomly shifted k-meshes.", "BoltzTraP2 interpolated the bands from 286 k-points that symmetry leaves distinct, and misses further points near the edges by about 5 meV. The crystal's lattice planes lie up to 15.5 Å apart, so each k-point near a band edge was put on a line of 16 across the zone, at right angles to those planes. As a check, the sums were repeated with lines of half as many, and with a Fourier series that is smoother from one line to the next, each time with other random shifts. That changes the given tables of Seebeck coefficients and conductivities by 5% or less, with a coefficient's size taken as at least 86 μV/K and at most 500. Any that it changes by over 5%, or doesn't give, is null, as is an axis's coefficient wherever its conductivity is. So is any mass or power factor that rests on one, or itself changes by over 10%, or whose best doping isn't settled. The values along an axis are null wherever it conducts under 2% as well as the best, since the fit's errors of a few meV can exceed the bands' own dispersion along it.", "The undoped values hang on the gap, and the coefficient above all on the assumption that electrons and holes have the same relaxation time. At 900 K they hold only for a perfect crystal, since a real one's defects can outnumber so few carriers. At 300 and 600 K so few carriers cross the gap that they aren't given.", "The values without an axis are for grains of all orientations side by side. In so low a symmetry the axes are the conductivity's principal ones, which are found anew at each doping and temperature. It can conduct under 5% as well along the second and along the third as it does at best, so the coefficient there is of little use."]}, "run_times": {"this_property": ["r²SCAN+SOC single point with band energies, 5 runs (47 atoms, 20 k-points): from 46 s (bands at 6 k-points) to 96 s (bands at 28 k-points) on 16 vCPUs (AMD EPYC), summing to 6.3 min.", "Gaussian-process model of a hybrid's correction to the bands, 3 runs: 1 s each on 4 vCPUs (AMD EPYC), summing to 3 s.", "HSE06+SOC single point with band energies, 5 runs (47 atoms, 10 k-points, bands at 6 k-points, light settings): 13 to 15 min each on 8 vCPUs (AMD EPYC), summing to 70 min.", "r²SCAN+SOC single point with band energies, 6 runs (47 atoms, 20 k-points): from 1.8 min to 4.7 min (both of those: bands at 40 k-points) on 16 vCPUs (Intel Xeon), summing to 18 min.", "BoltzTraP2, band interpolation and Boltzmann transport, 3 runs (47 atoms, 12 bands): from 10 s (150 irreducible k-points) to 21 s (286 irreducible k-points) on 4 vCPUs (AMD EPYC), summing to 48 s.", "Together these used 16 vCPU-hours."]}}